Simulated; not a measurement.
{"formula": "ScCoRh2Ga4", "space_group": "R-3m", "property": "orbital make-up of the electronic states", "method": {"name": "r²SCAN, with Löwdin's projections of the states", "program": "our DFT code", "known_error": "In our tests on 61 crystals, our DFT code and VASP agreed within 0.05 eV on a centre and 1 point on a share nine times in ten, but another choice of orbitals often changes a share by 10 to 60% of itself, and typically moves a centre by 0.1 eV, or by 0.3 for an early metal's d and 0.7 for a metal's p."}, "notes": ["Our DFT code projects the states on free atoms' orbitals, made orthogonal by Löwdin's method, and our own script averages over energy, so counts and shares are approximate.", "A shell's centre is the mean energy of the middle 80% of its filled states, over all its element's atoms, and its marks are the means around their 10% and 90% points. Its count includes its share of the bonds, so a formally empty shell has one too.", "Energies are from the Fermi level, and states are counted down to −12 eV, or −17 for Sc 3d, Ga 4s and Ga 4p. A shell may have gaps between its marks, so its centre is a mean and needn't be a level. Weight in a distant band can pull a mark far out, and the centre too.", "Densities of states are of both spins, and are converged to about 5%, except beside narrow peaks and in dips. Those at the Fermi level are averaged over about 0.1 eV, so beside a steep edge they take in its tail.", "The rest of the states lies in shells that aren't named, such as most elements' outer s, or in no orbital, as between the atoms. Most metals' empty p shells aren't projected on, so their neighbours' counts and shares take in part of that weight.", "The d shell of Sc is wide enough to take in part of the neighbours' states, so its weight in the filled states and at the Fermi level can be too high.", "The remaining notes are on the crystal's structure and ground state.", "r²SCAN puts the magnetic metals Cr, Fe and Co too low in energy beside many of their compounds, so one that has been made can seem unstable, most of all where that element is among its competing phases.", "A non-collinear magnetic order, of which none was calculated, may be lower.", "r²SCAN can give a metal moments that are too large, or that the real one lacks, and can choose the wrong order."], "caution": "The crystal's structure or ground state is in some doubt; see the notes after the results.", "values": {"filled_shells": {"Sc 3d": {"electrons_per_atom": 1.9, "centre_eV": -1.8, "lower_mark_eV": -5.7, "upper_mark_eV": -0.2}, "Co 3d": {"electrons_per_atom": 7.9, "centre_eV": -1.99, "lower_mark_eV": -4.0, "upper_mark_eV": -0.8}, "Rh 4d": {"electrons_per_atom": 8.4, "centre_eV": -2.86, "lower_mark_eV": -5.2, "upper_mark_eV": -1.2}, "Ga 4s": {"electrons_per_atom": 1.1, "centre_eV": -7.22, "lower_mark_eV": -9.9, "upper_mark_eV": -2.9}, "Ga 4p": {"electrons_per_atom": 2.2, "centre_eV": -3.85, "lower_mark_eV": -8.2, "upper_mark_eV": -0.9}}, "states_at_the_fermi_level_per_eV_per_atom": 0.39, "mean_states_per_eV_per_atom_in_ranges_from_the_fermi_level": {"−1.5 to 0 eV": 0.65, "−0.3 to 0 eV": 0.47, "0 to 0.3 eV": 0.4, "0 to 1.5 eV": 0.47}, "shares_at_the_fermi_level_percent": {"Ga 4p": 28, "Rh 4d": 27, "Sc 3d": 21, "Co 3d": 15, "Ga 4s": 3, "the rest": 5}, "states_at_the_fermi_level_per_eV_per_atom_of_its_element": {"Sc 3d": 0.66, "Co 3d": 0.48, "Rh 4d": 0.43, "Ga 4s": 0.026, "Ga 4p": 0.22}}, "structure": {"cell": {"a": 4.135, "c": 24.142}, "sites": [["Sc", "3a", 0, 0, 0], ["Co", "3b", 0, 0, 0.5], ["Rh", "6c", 0, 0, 0.2396], ["Ga", "6c", 0, 0, 0.1326], ["Ga", "6c", 0, 0, 0.3956]], "relaxed_in": "r²SCAN", "starting_structure": "a calculated one from the Alexandria database"}, "ground_state": {"method": "r²SCAN", "program": "our DFT code", "energy_above_hull_meV_per_atom": 100, "magnetic_order": "antiferromagnetic"}, "notes_on_the_results": {"notes": ["Within 1.5 eV of the Fermi level the density of states, per eV and atom and averaged over about 0.1 eV, is highest (1.15) at −1.30 eV. Within 1.5 eV of the Fermi level it is lowest (0.33) at the upper end of that range.", "The remaining notes are on the crystal's structure and ground state.", "In its magnetic order, a distortion strains the crystal by up to 0.2%, which is averaged out in the structure that is given."]}, "run_times": {"this_property": ["Our DFT code, r²SCAN single point with density of states (16 atoms, 225 k-points, 1,280-point k-mesh for the density of states, spin-polarised): 2.6 min on 16 vCPUs (Intel Xeon)."]}}